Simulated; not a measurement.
{"formula": "C5H6N4O3", "space_group": "P2_1/c", "property": "effective masses", "method": {"name": "r²SCAN+rVV10 without spin–orbit coupling or phonons, as the bare bands' conductivity masses, averaged over each edge's carriers at 300 K", "program": "The DFT code and BoltzTraP2 26.3.1"}, "notes": ["A carrier's mass is the harmonic mean over directions.", "The distance to the next band is the least at one k-point, among the states within 0.1 eV of the edge.", "Values are capped at 50 mₑ. A heavier mass is only rough, and the interpolation's noise can make it far too light.", "Coordinates of k are in the reciprocal axes of the conventional cell."], "caution": "Some of these results are doubtful; see the notes after them.", "structure": {"cell": {"a": 4.865, "b": 10.997, "c": 11.697, "beta": 102.18}, "sites": [["C", "4e", 0.0093, 0.0408, 0.1686], ["C", "4e", 0.1593, 0.65, 0.1785], ["C", "4e", 0.2369, 0.0097, 0.3727], ["C", "4e", 0.3858, 0.6997, 0.2675], ["C", "4e", 0.3961, 0.6723, 0.3876], ["H", "4e", 0.1383, 0.5413, 0.9329], ["H", "4e", 0.1929, 0.5761, 0.4988], ["H", "4e", 0.263, 0.2293, 0.5465], ["H", "4e", 0.356, 0.551, 0.8285], ["H", "4e", 0.3761, 0.0788, 0.4202], ["H", "4e", 0.4326, 0.2075, 0.9398], ["O", "4e", 0.1215, 0.6753, 0.0743], ["O", "4e", 0.1782, 0.5278, 0.637], ["O", "4e", 0.2277, 0.183, 0.7012], ["N", "4e", 0.0203, 0.0675, 0.2838], ["N", "4e", 0.1978, 0.5963, 0.4127], ["N", "4e", 0.4128, 0.2153, 0.0257], ["N", "4e", 0.4283, 0.2305, 0.7734]], "relaxed_in": "r²SCAN+rVV10", "starting_structure": "a measured one from the Crystallography Open Database"}, "values": {"electron_mass_mₑ": 4.7, "electron_masses_by_direction_mₑ": {"at 2° from a": 1.9, "along b": 10, "at 2° from the normal to the ab plane": 34}, "electron_density_of_states_mass_mₑ": 5.8, "effective_density_of_conduction_states_at_300_K_per_cm3": 3.5e+20, "conduction_bottom_at": "zone-boundary point k = (0.5, 0, 0)", "distance_to_the_next_conduction_band_eV": 0.0, "hole_mass_mₑ": 5.2, "hole_masses_by_direction_mₑ": {"along c": 1.8, "along b": "over 50", "normal to the bc plane": "over 50"}, "hole_density_of_states_mass_mₑ": 15, "effective_density_of_valence_states_at_300_K_per_cm3": 1.4e+21, "valence_top_at": "near k = (0.28, 0, 0.02)", "distance_to_the_next_valence_band_eV": 0.0}, "ground_state": {"method": "r²SCAN+rVV10", "program": "dft", "energy_above_hull_meV_per_atom": 231, "magnetic_order": "none"}, "notes_on_the_results": {"notes": ["The valence band comes within 0.02 eV of its top at the zone-boundary point k = (0.5, 0, 0) too.", "Holes, whose edge lies at a point near k = (0.28, 0, 0.02): 1.79 mₑ along c, 98 along b and 210 normal to the bc plane, with a harmonic mean of 5.24. Their band comes within 0.02 eV of that edge at the zone-boundary point k = (0.5, 0, 0), where the gap counts as direct. Their density-of-states mass, with all bands and valleys, is 14.6 mₑ. At the edge's own wavevector, the next band lies 0.02 eV lower. Among the states within 0.1 eV of the edge, that vertical distance falls to zero.", "The gap of these bands, 1.67 eV, is well under HSE06's with spin–orbit coupling, 3.03, so their edges may be other states than the real ones, or have other shapes.", "The remaining notes are on the crystal's structure and ground state.", "In our tests on crystals of molecules, so narrow a gap in r²SCAN+rVV10 was typically 25 to 40% narrower than HSE06's, which may itself be too narrow."], "on_the_method": {"known_error": "We have no test on crystals of molecules or on bands as narrow as its electrons' and holes', whose masses depend strongly on the functional, and whose real carriers often hop as small polarons."}}, "run_times": {"this_property": ["r²SCAN+rVV10 single point with band energies, 7 runs (72 atoms, 20 k-points): from 12 s (bands at 32 k-points) to 2.6 min (bands at 320 k-points) on 16 vCPUs, summing to 8.8 min.", "BoltzTraP2, band interpolation and Boltzmann transport (72 atoms, 8 bands, 683 irreducible k-points): 13 s on 4 vCPUs (AMD EPYC).", "Together these used 2.4 vCPU-hours."]}}